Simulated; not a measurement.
{"formula": "Na6CoBr8", "space_group": "R-3m", "property": "refractive index and optical absorption", "method": {"name": "r²SCAN+U+rVV10 by independent particles, moved to HSE06's gap, without excitons, local fields, phonons or spin–orbit coupling", "program": "dft", "known_error": "We have no test on magnets, and in our tests on 54 other crystals with direct gaps over 1.2 eV, it missed the refractive index measured below the gap by 3% on average."}, "notes": ["In a magnet one shift for all transitions is crude, and those within an ion's own shell, which colour many such crystals, are missing.", "The onsets share the error of HSE06's gap. In our tests on 44 magnetic insulators of 3d metals, HSE06 missed the measured gap, mostly an edge of absorption, by 0.7 eV on average, and was usually too wide.", "The remaining notes are on the crystal's structure and ground state.", "In our tests on five chlorides and bromides, the gap in r²SCAN with a U was up to 1.5 eV too narrow.", "r²SCAN+U+rVV10 can choose the wrong magnetic order, or give one to a crystal that really has none.", "With a U, an order of the d orbitals can distort a crystal far more than it really does."], "caution": "Some of these results are doubtful; see the notes after them.", "values": {"refractive_index_at_long_wavelengths": 1.71, "electronic_permittivity": 2.93, "refractive_index_at_589_nm": 1.74, "abbe_number": 34, "onset_of_direct_absorption_at_1_per_μm_eV": 4.34, "onset_above_band_gap_eV": 0.34, "onset_of_direct_absorption_at_10_per_μm_eV": 4.9, "direct_absorption_at_589_nm_per_μm": 0, "efficiency_of_an_ideal_solar_cell_0.5_μm_thick_by_direct_absorption_percent": 0.0}, "structure": {"cell": {"a": 8.27, "c": 20.154}, "sites": [["Na", "9d", 0.5, 0, 0.5], ["Na", "9e", 0.5, 0, 0], ["Co", "3a", 0, 0, 0], ["Br", "6c", 0, 0, 0.2499], ["Br", "18h", 0.1515, 0.8485, 0.0755]], "relaxed_in": "r²SCAN+U+rVV10 (U = 2.3 eV on Co)", "starting_structure": "a calculated one, made by putting other elements into a structure from the Materials Project or the Crystallography Open Database and relaxing it with the learned potential PET-OMat"}, "ground_state": {"method": "r²SCAN+U+rVV10", "program": "dft", "energy_above_hull_meV_per_atom": 14, "magnetic_order": "antiferromagnetic"}, "notes_on_the_results": {"notes": ["Every transition is moved up by 0.95 eV, which makes the least direct gap 4.00 eV, as in HSE06. That is also its band gap.", "The transition across r²SCAN+U+rVV10's least direct gap is forbidden or nearly so: its Kane energy 2|p|²/m is under 0.01 eV. The first transition at that point whose mean Kane energy is 1 eV or more lies 1.85 eV higher.", "Direct absorption that is under 1 per μm, but can still matter in a thick piece, begins at the least direct gap of 4.00 eV.", "Some polarisation reaches 1 per μm at 4.31 eV, and at 4.40 eV all of them do, a spread of 0.09 eV. By axis, it is first reached at 4.38 eV across c and 4.31 eV along c.", "Up to 11 eV, the mean ε₂, smoothed by 0.1 eV, has peaks of 0.79 at 5.0 eV, 1.3 at 6.8 eV and 5.3 at 9.4 eV.", "The order of its spins splits polarisations that the given structure makes alike, so the spread of the onsets is unsure, and the birefringence may owe something to that order.", "The remaining notes are on the crystal's structure and ground state.", "The crystal's structure is within 0.1 Å of space group Fm-3m.", "The crystal's relaxation began in space group Fm-3m with 15 atoms in the primitive cell, and didn't keep that symmetry.", "The spins lie 8.2 Å or more apart and hardly couple, so they would be paramagnetic at all but the lowest temperatures."]}, "run_times": {"this_property": ["HSE06 single point with band energies (30 atoms, 8 k-points, bands at 5 k-points, spin-polarised): 58 s on 32 vCPUs (Intel Xeon).", "r²SCAN+U+rVV10 single point with independent-particle optics (30 atoms, 64 k-points, 280 bands, k·p interpolation between the k-points, spin-polarised): 3.6 min on 16 vCPUs (Intel Xeon).", "r²SCAN+U+rVV10 single point with independent-particle optics (30 atoms, 64 k-points, 1 k-point for the optics, 72 empty bands, spin-polarised): 2.1 min on 16 vCPUs (Intel Xeon).", "Together these used 2.0 vCPU-hours."]}}